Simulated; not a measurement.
{"formula": "Hf2Fe3Pt", "space_group": "P6_3/mmc", "property": "magnetic ground state among collinear orders", "method": {"name": "r²SCAN", "program": "dft", "known_error": "On metals of V to Ni other than oxides and halides in our tests, it told rightly whether a magnet has a net moment or is an antiferromagnet in 82 of 96, made strong magnets' net moments 14% too large on average, and gave moments to 13 of 22 that have no magnetic order. Its competing phases and elements may have used any of our builds. Put on one zero, their energies agreed within 0.13 meV per atom in nine of ten, but about one magnetic run in fifty ended in another state."}, "notes": ["The moments are spins alone, and a site's is that within a sphere whose radius is about 0.4 of its atom's shortest bond.", "The values with spin–orbit coupling rest on a further run, with no atom moved and the spins started along c. All the others leave it out.", "r²SCAN puts the magnetic metals Cr, Fe and Co too low in energy beside many of their compounds, so one that has been made can seem unstable, most of all where that element is among its competing phases.", "Plain r²SCAN's moments in the antiferromagnetic metals that we tested were about right where the measured ones are large, but 1 to 2 μB too high where those are about 2 μB or less. Plain r²SCAN also gives moments, small or large, to many metals that have no magnetic order."], "caution": "Some of these results are doubtful; see the notes after them.", "structure": {"cell": {"a": 5.012, "c": 8.379}, "sites": [["Hf", "4f", "1/3", "2/3", 0.0646], ["Fe", "6h", 0.8255, 0.651, 0.25], ["Pt", "2a", 0, 0, 0]], "relaxed_in": "r²SCAN", "starting_structure": "a calculated one from the Alexandria database"}, "values": {"magnetic_order": "antiferromagnetic", "kind_of_order_is_decided_in_this_method": true, "net_moment_μB_per_formula_unit": 0.0, "site_moments_μB": {"Hf": [0.16, -0.16], "Fe": [2.62, -2.62]}, "with_spin_orbit": {"sizes_of_spin_moments_μB": {"Hf": 0.16, "Fe": 2.62}}, "without_it_on_the_same_k_points": {"sizes_of_spin_moments_μB": {"Hf": 0.17, "Fe": 2.61}}, "list_of_orders": [{"order": "the ground state's order (spins opposed in none of the Fe–Fe pairs at 2.41 Å, none at 2.58 Å and all at 4.50 Å)", "energy_meV_per_magnetic_atom": -24}, {"order": "parallel spins", "energy_meV_per_magnetic_atom": 0}, {"order": "spins opposed in none of the Fe–Fe pairs at 2.41 Å, none at 2.58 Å and half at 4.50 Å", "energy_meV_per_magnetic_atom": 3.6}, {"order": "spins opposed in none of the Fe–Fe pairs at 2.41 Å, 2/3 at 2.58 Å and 2/3 at 4.50 Å", "energy_meV_per_magnetic_atom": 50}]}, "ground_state": {"method": "r²SCAN", "program": "dft", "energy_above_hull_meV_per_atom": 84}, "notes_on_the_results": {"notes": ["By their coarse meshes of k-points, the list's energies can be several meV off.", "Spins are parallel out to 4.34 Å, and opposed in all of the Fe–Fe pairs at 4.46 Å and in none at 5.01 Å. The spins form alternating (001) layers, 4.2 Å apart.", "This is the lowest state found from 15 collinear starts. The list's distances and energies, per Fe, are from rougher runs with fewer k-points, on the structure relaxed from parallel spins. With the two compared states relaxed and with the full k-points, this state lies 31 meV per Fe below parallel spins. The list leaves out further states, from +50 up."]}}